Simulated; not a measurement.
{"subject": "Diffusion of one F adatom on Os(0001)", "series": ["Adatoms on Os(0001), in which the adatom changes", "F adatoms on metals' close-packed faces, in which the substrate's metal changes"], "substrate": "The cell has Os₆₄ and one adatom, in 10.92 × 10.92 Å at 60°, and is 22.0 Å high. It was cut from the hcp crystal (a = 2.731 Å in r²SCAN+rVV10, and r²SCAN+rVV10's c/a of 1.578), with close-packed rows along x, and its lowest 32 atoms are held. The clean slab was relaxed in each semilocal method, also from one random shake, which found nothing lower by over 0.02 eV. No other reconstruction was tried, whatever the real face does.", "method": {"r²SCAN+rVV10": "Plane-wave PAW in the DFT code, with a cutoff of 570 eV (the middle of a smooth one), 3 × 3 k-points centred on Γ, Gaussian smearing of 0.15 eV extrapolated to zero, and a dipole correction. Sites and saddles were run without spin, unless a test of each found a lower magnetic state. Each site and saddle is converged to 0.03 eV/Å on DFT's own forces, and each saddle's DFT curvature along its path is negative or nearly zero, unless a doubt says otherwise. Forces had an SCF tolerance of 1e-6 eV an atom, which is looser than the default. Each energy had the default, and the program's search for lower electronic states.", "PBEsol": "Converged in the same way at its own lattice constant (-0.1%), with a cutoff of 510 eV. Its points began at r²SCAN+rVV10's, and it had no search of its own for other sites or paths.", "RPBE": "Converged in the same way at its own lattice constant (+1.2%), with a cutoff of 510 eV. Its points began at r²SCAN+rVV10's, and it had no search of its own for other sites or paths.", "search": "The learned potential PET-MAD-S v1.6.0, corrected to this case's 14 r²SCAN+rVV10 points, proposed the structures. From 6 unlike places it found 3 sites and traced 2 paths between sites. Exchange with the surface's atoms isn't covered. Every energy here is DFT's, but which sites a saddle joins, and the stability of each point in other directions, rest on that corrected potential.", "left_out": "The energies have no zero-point or thermal part, and no spin–orbit coupling. The cell is neutral, and the surface has no defects but those named."}, "known_errors": ["Against 87 measured barriers on flat faces, mostly of metals, r²SCAN+rVV10's median error is 26% (0.08 eV), more often too high than too low, which misses our mark of 20%. Between cases that share an adatom or a substrate and differ by over 0.1 eV, it has the right order in 169 of 186 pairs, with a mean error of 47% of the mean difference. The measurements have errors too, and those of different laboratories sometimes differ severalfold. On the 67 that all three have, the median errors are 25% in r²SCAN+rVV10, 26% in PBEsol and 19% in RPBE.", "Against 26 measured adsorption energies of metal atoms, nearly all on metals, r²SCAN+rVV10's median error is 26% (0.53 eV; always guessing the measured median gives 15%), and it binds too strongly in 21. That misses our mark of 10%.", "A harder search from other starts, begun on another potential, was made for 24 random cases of this sort. It changed none of 31 barriers by over 0.03 eV, and 2 more had a value in only one of the searches. Rearranged structures are only met by chance, and it met one over 0.1 eV below the usual search's lowest in 1 of those cases. In one its lowest site was 1.6 eV (20%) higher.", "In 15 random cases on flat metals, two more layers with a finer k-mesh and more vacuum changed barriers by a mean of 0.01 eV (2% of their mean size) and at most 0.03 eV, and adsorption energies by a mean of 0.04 eV (1% or less of their mean size) and at most 0.14 eV. In 1 case the larger cell gave no barrier. In one more the two cells' lowest sites were unlike structures, 2.8 eV apart.", "In 11 random cases on flat metals, a wider cell changed barriers by a mean of 0.01 eV (3% of their mean size) and at most 0.07 eV, and adsorption energies by a mean of 0.04 eV (1% of their mean size) and at most 0.11 eV. In one more the two cells' lowest sites were unlike structures, 1.1 eV apart."], "meanings": "An adsorption energy is from the clean slab and the free atom, and is negative where the atom binds. A barrier for hopping is the highest saddle on the lowest route that was found from the adatom's lowest site to a copy of it, less that site's energy. A structure counts as rearranged, and not as a site, if an atom of the slab has left its place, or if the adatom lies over 2 Å below where it would touch the slab from above (by covalent radii).", "energies_eV": {"barrier for hopping, in the easiest direction": {"r²SCAN+rVV10": 0.191, "PBEsol": 0.206, "RPBE": 0.27}, "adsorption energy": {"r²SCAN+rVV10": -3.945, "PBEsol": -4.241, "RPBE": -3.68}}, "agreement_between_methods": ["The barrier for hopping spans 0.079 eV among these 3 methods, or 36% of their mean size.", "The adsorption energy spans 0.561 eV among these 3 methods, or 14% of their mean size.", "They agree on the sign of each energy that more than one of them gives."], "rates_per_second": {"about": "At 25, 100, 250 and 400 °C, for crossing one copy of that saddle from the site that its barrier counts from, by transition-state theory with no tunnelling or recrossing. Every method takes r²SCAN+rVV10's prefactors, which treat the adatom alone, on a held slab, as a quantum harmonic oscillator. The prefactors haven't been checked against measurements, and an error of 0.1 eV in a barrier changes a rate 49-fold at 25 °C and 5.6-fold at 400 °C.", "hopping, in the easiest direction": {"prefactor": "5.6e12, 5.4e12, 5.2e12, 5.2e12 (from vibrations of 3.4, 3.4 and 15.8 THz at the site, and 2.7 and 13.1 THz across the saddle)", "r²SCAN+rVV10": "3.3e9, 1.4e10, 7.6e10, 1.9e11", "PBEsol": "1.8e9, 8.9e9, 5.4e10, 1.5e11", "RPBE": "1.5e8, 1.2e9, 1.3e10, 4.9e10", "fastest_over_slowest": "22, 12, 5.8, 3.9"}}, "routes_in_r²SCAN+rVV10": {"barrier for hopping, in the easiest direction": "Routes of this height span the whole plane. On the corrected potential one of them has 2 moves, of 1.4 and 1.4 Å, and advances by (-1.4, 2.4) Å."}, "sites_and_saddles_in_r²SCAN+rVV10": {"lowest site": {"place": "the site atop an atom", "nearest_neighbours_A": "1 Os at 1.93", "height_over_the_clean_slab's_outermost_atom_A": 1.98, "most_displaced_atom_of_the_slab": "Os, by 0.05 Å", "adatom's_Bader_charge_e": -0.62, "adatom's_Hirshfeld_moment_muB": 0.0, "change_in_the_work_function_eV": 0.26, "atoms_around_the_adatom_A": "F 0.00 0.00 0.00; Os 0.00 0.00 -1.93; Os 1.39 2.39 -1.99; Os -1.39 2.39 -1.99; Os 2.77 0.00 -1.99; Os -2.77 0.00 -1.99; Os 1.38 -2.40 -1.99; Os -1.38 -2.40 -1.99"}, "saddle of the hop": {"energy_over_the_lowest_site_eV": 0.191, "place": "0.4 Å from a bridge", "nearest_neighbours_A": "1 Os at 2.05", "height_over_the_clean_slab's_outermost_atom_A": 1.8, "most_displaced_atom_of_the_slab": "Os, by 0.06 Å", "adatom's_Bader_charge_e": -0.65, "adatom's_Hirshfeld_moment_muB": 0.0, "change_in_the_work_function_eV": 0.15, "adatom's_rough_share_of_the_motion_along_the_path": 0.96, "atoms_around_the_adatom_A": "F 0.00 0.00 0.00; Os -0.65 0.77 -1.78; Os 0.67 -1.57 -1.80; Os 2.10 0.83 -1.83; Os -2.07 -1.59 -1.82; Os 0.70 3.19 -1.81; Os -3.42 0.81 -1.81; Os -0.68 -0.77 -3.90; Os 3.44 -1.56 -1.80; Os -2.05 3.18 -1.81"}, "other site 1": {"energy_over_the_lowest_site_eV": 0.168, "place": "0.2 Å from a bridge", "nearest_neighbours_A": "2 Os at 2.19", "height_over_the_clean_slab's_outermost_atom_A": 1.74, "most_displaced_atom_of_the_slab": "Os, by 0.06 Å", "adatom's_Bader_charge_e": -0.65, "adatom's_Hirshfeld_moment_muB": 0.0, "change_in_the_work_function_eV": 0.1, "atoms_around_the_adatom_A": "F 0.00 0.00 0.00; Os 0.50 -1.25 -1.72; Os -0.83 1.06 -1.72; Os 1.93 1.11 -1.77; Os -2.25 -1.30 -1.76; Os 3.27 -1.28 -1.74; Os 0.53 3.47 -1.74; Os -0.85 -0.49 -3.84; Os -3.59 1.09 -1.74; Os -0.85 -3.65 -1.74"}}, "clean_surface": {"work_function_eV": {"r²SCAN+rVV10": 5.48, "PBEsol": 5.47, "RPBE": 5.2}, "top_layer's_d_band_centre_from_the_Fermi_level_eV": {"r²SCAN+rVV10": {"Os": -1.7}}}, "free_atom": {"moment_muB": {"r²SCAN+rVV10": 1.0, "PBEsol": 1.0, "RPBE": 1.0}}, "run_times": ["r²SCAN+rVV10 relaxation of a bulk metal in the DFT code (2 atoms): 18 s on 8 vCPUs (AMD EPYC).", "r²SCAN+rVV10 relaxation of a clean slab (64 atoms): 483 s on 16 vCPUs (AMD EPYC).", "search for sites and paths on the learned potential PET-MAD-S v1.6.0 (65 atoms): 56 s on 8 vCPUs (Intel Xeon).", "r²SCAN+rVV10 single points that steer the search in the DFT code, 2 runs (65 atoms): 11 to 18 s each on one H100.", "search for sites and paths on the learned potential PET-MAD-S v1.6.0, corrected to the DFT points so far, 3 runs (65 atoms): 73 to 135 s each on 8 vCPUs (Intel Xeon).", "r²SCAN+rVV10 points that settle a minimum, and its search for lower states, in the DFT code, 2 runs (65 atoms): 42 to 50 s each on one H100.", "r²SCAN+rVV10 points that settle a saddle, and its search for lower states, in the DFT code (65 atoms): 104 s on one H100.", "r²SCAN+rVV10 single point of a clean slab, with the search for lower states, in the DFT code (64 atoms): 1,715 s on 16 vCPUs (Intel Xeon).", "r²SCAN+rVV10 states of a free atom in the DFT code (1 atoms): 36 s on 8 vCPUs (AMD EPYC).", "r²SCAN+rVV10 single points for the adatom's vibrations in the DFT code, 2 runs (65 atoms): 25 to 28 s each on one H100.", "PBEsol relaxation of a bulk metal in the DFT code (2 atoms): 9 s on 8 vCPUs (AMD EPYC).", "PBEsol relaxation of a clean slab, 2 runs (64 atoms): 23 to 319 s each on 16 vCPUs (AMD EPYC).", "PBEsol single point of a clean slab, with the search for lower states, in the DFT code (64 atoms): 28 s on one H100.", "PBEsol states of a free atom in the DFT code (1 atoms): 11 s on 8 vCPUs (AMD EPYC).", "PBEsol points that settle a minimum, and its search for lower states, in the DFT code, 2 runs (65 atoms): 27 to 47 s each on one H100.", "PBEsol points that settle a saddle, and its search for lower states, in the DFT code (65 atoms): 40 s on one H100.", "RPBE relaxation of a bulk metal in the DFT code (2 atoms): 9 s on 8 vCPUs (AMD EPYC).", "RPBE relaxation of a clean slab, 2 runs (64 atoms): 32 to 323 s each on 16 vCPUs (AMD EPYC).", "RPBE single point of a clean slab, with the search for lower states, in the DFT code (64 atoms): 40 s on one H100.", "RPBE states of a free atom in the DFT code (1 atoms): 22 s on 8 vCPUs (AMD EPYC 9755).", "RPBE points that settle a minimum, and its search for lower states, in the DFT code, 2 runs (65 atoms): 29 to 32 s each on one H100.", "RPBE points that settle a saddle, and its search for lower states, in the DFT code (65 atoms): 46 s on one H100."]}